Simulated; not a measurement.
{"formula": "LiInPu2Cl8", "space_group": "P2/m", "property": "relaxed structure and formation energy", "method": {"name": "r²SCAN+rVV10", "program": "dft", "known_error": "On compounds of Pa to Cm in our tests, with or without rVV10, it missed over 50 measured formation enthalpies by 0.07 to 0.08 eV per atom and 147 volumes by 2.2% on average."}, "notes": ["The values with spin–orbit coupling rest on a further run, with no atom moved and the spins started along c. All the others leave it out. With Pa to Cm we haven't tested the coupling's effect on the formation energy against measurement, and it can differ much between functionals and between programs.", "The hull is built from a list of measured and predicted phases of these elements, in the same method. Most of those were relaxed by a learned potential and then loosely by DFT, which in a few left the potential's cell as it was.", "In our tests the cohesive energies of Th to Cm missed by up to 1 eV per atom.", "The density takes Pu's mass number as 244.", "A label such as Cl1 counts that element's sites, in the structure's order.", "The formation energy is relative to bcc Li, fcc In, distorted δ-Pu (not its usual form, antiferromagnetic in r²SCAN+rVV10, unlike the real metal) and Cl₂ molecules.", "Our list of phases has no other structure of this formula, so none was compared.", "A partly filled 5f shell has several states in r²SCAN, and a calculation can end in one that is up to 0.1 eV per atom above the lowest, with another gap and another ranking of the magnetic orders.", "The moments on plutonium are the spins alone, without the orbital moment, which opposes the spin and is usually as large or larger. The real moments on plutonium, and their order, may be quite different, or they may vanish. With five 5f electrons plutonium's real moment is about 1 μB at most, and with six it is zero, so a larger spin here doesn't mean a larger real moment.", "Plutonium has no stable isotope, so this crystal is radioactive.", "With spin–orbit coupling a gap in r²SCAN+rVV10 is usually too narrow, so it needn't be nearer the real one than the gap without.", "r²SCAN+rVV10 can choose the wrong magnetic order, or give one to a crystal that really has none."], "values": {"formation_energy_eV_per_atom": -2.097, "energy_above_hull_meV_per_atom": 103, "cohesive_energy_eV_per_atom": 3.94, "band_gap_eV": 1.01, "gap_is_direct": false, "least_direct_gap_eV": 1.06, "density_g_per_cm3": 4.28, "volume_Å3_per_atom": 28.91, "magnetic_order": "antiferromagnetic", "kind_of_order_is_decided_in_this_method": true, "net_moment_μB_per_formula_unit": 0.0, "formation_energy_with_spin_orbit_eV_per_atom": -2.077, "band_gap_with_spin_orbit_eV": 0.91, "dimensions_of_bonding": 3, "is_polar": false, "nearest_neighbours_Å": {"Li–Cl": 2.54, "Pu–Cl": 2.67, "In–Cl": 3.03}, "neighbours": {"Li": "6 Cl (4 at 2.54 and 2 at 2.90 Å) [LiCl₆ octahedron, uneven bonds, angles 85 to 95°]", "In": "6 Cl (4 at 3.03 and 2 at 3.11 Å) [InCl₆ octahedron, angles 71 to 109°]", "Pu": "6 Cl (2 at 2.67, 2 at 2.76 and 2 at 2.78 Å) [PuCl₆ octahedron, angles 74 to 101°]", "Cl1": "2 Pu at 2.76 Å and 1 Li at 2.90 Å", "Cl2": "2 Pu at 2.78 Å (106° apart) and 1 In at 3.11 Å", "Cl3": "1 Li at 2.54 Å, 1 Pu at 2.67 Å and 1 In at 3.03 Å"}, "lowest_mixture_of_other_formulas": [{"formula": "PuCl3", "space_group": "P6_3/m", "share_of_atoms": 0.5, "formation_energy_eV_per_atom": -2.514, "structure_is_from": "the Materials Project"}, {"formula": "In2PuCl5", "space_group": "Pnma", "share_of_atoms": 0.333, "formation_energy_eV_per_atom": -1.768, "structure_is_from": "Alexandria"}, {"formula": "LiCl", "space_group": "Fm-3m", "share_of_atoms": 0.167, "formation_energy_eV_per_atom": -2.126, "structure_is_from": "the Materials Project"}], "energy_above_that_mixture_meV_per_atom": 103}, "structure": {"cell": {"a": 6.342, "b": 8.57, "c": 6.401, "beta": 94.41}, "sites": [["Li", "1a", 0, 0, 0], ["In", "1b", 0, 0.5, 0], ["Pu", "2l", 0.5, 0.2406, 0.5], ["Cl", "2m", 0.2648, 0, 0.6499], ["Cl", "2n", 0.2721, 0.5, 0.6165], ["Cl", "4o", 0.2466, 0.2123, 0.1496]], "relaxed_in": "r²SCAN+rVV10", "before_relaxation": {"source": "a calculated one from the Alexandria database", "space_group": "P2/m", "cell": {"a": 6.625, "b": 8.487, "c": 6.776, "beta": 96.48}, "sites": [["Li", "1a", 0, 0, 0], ["In", "1b", 0, 0.5, 0], ["Pu", "2l", 0.5, 0.2421, 0.5], ["Cl", "2m", 0.2921, 0, 0.6542], ["Cl", "2n", 0.2978, 0.5, 0.6393], ["Cl", "4o", 0.2286, 0.2138, 0.1763]]}}, "notes_on_the_results": {"notes": ["DFT reaches this structure both by itself and after a learned potential has taken the relaxation's first steps. No distortion of lower symmetry was looked for, except any that an order of spins or orbitals brings, so the crystal may be unstable against one.", "Through its 6 Cl, Li shares edges with 2 In, and corners with 8 Pu. Through its 6 Cl, In shares edges with 2 Li, and corners with 8 Pu. Through its 6 Cl, Pu shares edges with 2 Pu, and corners with 4 Li and 4 In.", "The band gap is indirect, from a point near k = (0.28, 0.5, −0.22) to the zone-boundary point k = (0.5, 0, −0.5). The least direct gap lies at a point near k = (0.29, 0.5, −0.22). r²SCAN puts the filled 5f levels of plutonium too high and the empty ones too low, so the real gap may be much wider than r²SCAN's, as it was by 1.5 to 2 eV in our tests of three dioxides. Here k is in the reciprocal axes of the conventional cell."]}, "run_times": {"relaxation_and_ground_state": ["The learned potential PET-OMat, first guess at the structure, which DFT may not use (12 atoms): 7 s on 4 vCPUs (AMD EPYC).", "r²SCAN+rVV10 single point, 2 runs (12 atoms, 36 k-points, spin-polarised): 1.9 to 2.0 min each on 4 vCPUs (Intel Xeon).", "r²SCAN+rVV10 single point, 23 runs (spin-polarised): from 24 s (12 atoms, 72 k-points, light settings) to 85 s (12 atoms, 128 k-points) on 16 vCPUs, summing to 16 min.", "r²SCAN+rVV10 relaxation, 6 runs (12 atoms, spin-polarised): from 44 s (36 k-points, 2 steps) to 7.3 min (60 k-points, 17 steps) on 16 vCPUs (Intel Xeon), summing to 15 min.", "r²SCAN+rVV10 single point with band energies, 4 runs (12 atoms, spin-polarised): from 44 s (3×3×3 k-mesh, bands at 14 k-points) to 2.0 min (108 k-points, bands at 20 k-points) on 16 vCPUs (Intel Xeon), summing to 5.8 min.", "r²SCAN+rVV10+SOC single point with band energies, 2 runs (12 atoms, 3×3×3 k-mesh): 4.7 min (bands at 14 k-points) and 17 min (with a search for the band edges over many further k-points) on 16 vCPUs (Intel Xeon).", "Together these used 16 vCPU-hours."]}}